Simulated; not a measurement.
{"fragment": "F", "formula": "F", "face": "W(110)", "about": "Part of a network of reactions for the thermal atomic layer deposition of W on itself. The slab was cut from the crystal at rev-vdW-DF2's lattice (a = 3.172 Å), and is 6.7 Å thick, with its lowest 50% of atoms held. In rev-vdW-DF2's tests of this slab with Cl, CO and an adatom, a finer k-mesh than the energies' moved an energy of adsorption by up to 0.04 eV (2.1%), a wider cell (where the site was the same) by 0.010 eV (0.5%), and more held layers by 0.02 eV (0.8%), where the percentages are of those energies' mean size.", "method": "Plane-wave PAW DFT. rev-vdW-DF2 made the structures and vibrations, from starts that learned potentials proposed, and r²SCAN+rVV10, optB88-vdW and RPBE are single points on those structures. optB88-vdW is close kin to rev-vdW-DF2, so their agreement shows little, and RPBE has no dispersion, so it binds large fragments too weakly. A star marks what is adsorbed. Each fragment is alone in its cell on a clean face, where a film that grows is crowded and rough. Energies are electronic, with no zero-point energy unless they say so. The slab is W64, with its lowest 32 atoms held, in a cell of 1.14 nm² by 22.5 Å, with a dipole correction. Its k-mesh is 3×3 for structures and 3×3 for energies, which are extrapolated from a Gaussian smearing of 0.2 eV. Each energy had a search for lower electronic states. rev-vdW-DF2's also tested for a magnet, and the other methods have spin only where it found one. Free molecules and solids were relaxed in rev-vdW-DF2 too, in cells and meshes of their own, and each method has one cutoff for them and the slab. Atoms count as bonded within 1.22 times the sum of their covalent radii plus 0.1 Å, and hollows of different stacking aren't told apart. Wavenumbers are with the slab held still, so by the reduced mass the stretch of a bond to one of its atoms is too low, by up to about half where that atom is much the lighter.", "search": "The learned potential PET-MAD relaxed 32 starts, which were made by docking it at random sites. Another learned potential relaxed 48 more starts. DFT relaxed 3 of the proposed structures.", "known_errors": ["Against 9 binding energies of H, O and small molecules on Ru, Rh and Ir, derived from measurements, the mean absolute error was 0.33 eV (29% of the mean size) in rev-vdW-DF2, 0.49 (43%) in r²SCAN+rVV10, 0.33 (29%) in optB88-vdW and 0.29 (25%) in RPBE. In rev-vdW-DF2, all of them were too strong. RPBE's error is mostly that of NH₃ and two alkanes, which it binds too weakly or not at all. In rev-vdW-DF2, 7 differences between them of over 0.2 eV (0.61 on average) were 25% off, and 100% had the right sign. So rev-vdW-DF2 missed our pass mark (0.2 eV and 25%, with differences under 50% off and 85% right in sign). Trends between faces are barely tested. No measured case had a halogen, a precursor or a large ligand, or was on Mo or a compound.", "A random 75 early fragments were searched again, about three times as hard and from another seed. In rev-vdW-DF2 that found a state over 0.1 eV lower (3% of a mean formation energy) in 6 of them, by at most 0.8 eV. The larger ones among them had had about 50 to 65 starts on PET-MAD, where later ones have 112."], "adsorption_energy_eV": {"reaction": "F(g) → F*", "unpaired_electrons_in_the_gas": 1, "rev-vdW-DF2": -5.08, "r²SCAN+rVV10": -5.0, "optB88-vdW": -5.06, "RPBE": -4.53, "range": "0.55 eV, 11% of their mean size (0.08 eV without RPBE)", "signs": "agree"}, "formation_energy_eV": {"reaction": "HF(g) → F* + 0.5 H2(g)", "rev-vdW-DF2": -1.19, "r²SCAN+rVV10": -1.33, "optB88-vdW": -1.27, "RPBE": -0.85, "range": "0.48 eV, 41% of their mean size (0.14 eV without RPBE)", "signs": "agree"}, "desorption": {"about": "Whole, by detailed balance with an ideal gas, assuming that every collision sticks with no barrier, on 15 sites a nm². It may react sooner. The adsorbate's atoms vibrate harmonically on a rigid slab, with imaginary modes and those under 50 cm⁻¹ raised to that, which understates the entropy of what is loosely bound.", "°C": [200, 300, 400], "rev-vdW-DF2_zero_point_change_on_adsorbing_eV": 0.04, "free_energy_of_adsorption_at_10_Pa_eV": {"rev-vdW-DF2": [-4.08, -3.87, -3.67], "r²SCAN+rVV10": [-4.0, -3.79, -3.59], "optB88-vdW": [-4.06, -3.85, -3.65], "RPBE": [-3.53, -3.32, -3.11]}, "log10_rate_constant_per_s": {"rev-vdW-DF2": [-39.2, -29.8, -23.3], "r²SCAN+rVV10": [-38.3, -29.1, -22.7], "optB88-vdW": [-39.0, -29.6, -23.1], "RPBE": [-33.3, -25.0, -19.1], "range": [5.9, 4.8, 4.2], "range_without_RPBE": [0.9, 0.7, 0.6]}}, "in_rev-vdW-DF2": {"bonded": "F to 2 W", "bonds_to_the_slab_Å": {"F1–W(s)": [2.14, 2.14]}, "bader_charge_e": -0.71, "work_function_eV": {"clean": 5.02, "with_it": 5.08}, "d_band_centre_of_the_bonded_atoms_when_clean_eV": 0.0, "largest_move_of_a_slab_atom_Å": 0.07, "wavenumbers_cm-1": "100 201 398", "poses_and_their_eV_above_it_on_the_structures_mesh": [["F to 2 W", 0.0], ["F to 1 W", 0.03], ["F to 3 W", 0.06]], "structure_Å": "F1 0.00 0.00 1.69; W(s) -0.49 1.30 0.06; W(s) 0.49 -1.30 0.06"}, "run_times": ["a search for a fragment's poses with the learned potential PET-MAD (65 atoms): 30 s on 16 vCPUs (AMD EPYC).", "relaxations with a learned potential, and not DFT (65 atoms): 3 s on one shared H100.", "rev-vdW-DF2 relaxation of a slab, 4 runs (64 to 65 atoms): 75 to 215 s each on 16 vCPUs (AMD EPYC, Intel Xeon).", "rev-vdW-DF2 single point on a slab, with a search for lower electronic states, 4 runs (64 to 65 atoms): 35 to 337 s each on 16 vCPUs (AMD EPYC).", "r²SCAN+rVV10 single point on a slab, with a search for lower electronic states, 2 runs (64 to 65 atoms): 107 to 196 s each on 16 vCPUs (AMD EPYC, Intel Xeon).", "optB88-vdW single point on a slab, with a search for lower electronic states, 2 runs (64 to 65 atoms): 45 to 75 s each on 16 vCPUs (AMD EPYC, Intel Xeon).", "RPBE single point on a slab, with a search for lower electronic states, 2 runs (64 to 65 atoms): 36 to 38 s each on 16 vCPUs (AMD EPYC).", "rev-vdW-DF2 force constants of an adsorbate by finite differences in the DFT code (65 atoms): 113 s on 16 vCPUs (AMD EPYC)."]}